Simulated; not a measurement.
{"formula": "Pu2TiF8", "space_group": "C2/m", "property": "altermagnetism and spin splitting", "method": {"name": "r²SCAN+U (U = 1 eV on Pu and 1.4 eV on Ti)", "program": "dft", "known_error": "Its classing of a given order agreed with a second analysis for all 137 antiferromagnets in our tests, so it is as sure as the calculated order and structure."}, "notes": ["These values belong to the calculated collinear order, which may well not be the real one, and another order would have others.", "The values leave out spin–orbit coupling.", "The remaining notes are on the crystal's structure and ground state.", "The moments on plutonium are the spins alone, without the orbital moment, which opposes the spin and is usually as large or larger. The real moments on plutonium, and their order, may be quite different, or they may vanish. With five 5f electrons plutonium's real moment is about 1 μB at most, and with six it is zero, so a larger spin here doesn't mean a larger real moment.", "In our tests on five chlorides and bromides, the gap in r²SCAN with a U was up to 1.5 eV too narrow. We have tested no fluoride, whose gap may be several eV too narrow.", "r²SCAN+U can choose the wrong magnetic order, or give one to a crystal that really has none."], "caution": "The crystal's structure or ground state is in some doubt; see the notes after the results.", "structure": {"cell": {"a": 10.132, "b": 7.43, "c": 4.709, "beta": 108.81}, "sites": [["Pu", "4i", 0.3283, 0, 0.632], ["Ti", "2a", 0, 0, 0], ["F", "4i", 0.1333, 0, 0.772], ["F", "4i", 0.4184, 0, 0.1941], ["F", "8j", 0.1443, 0.1873, 0.2734]], "relaxed_in": "r²SCAN+U (U = 1 eV on Pu and 1.4 eV on Ti)", "starting_structure": "a calculated one from the Alexandria database"}, "values": {"is_altermagnet": false, "largest_spin_moment_within_a_sphere_μB": 4.49}, "ground_state": {"method": "r²SCAN+U", "program": "dft", "energy_above_hull_meV_per_atom": 104, "magnetic_order": "antiferromagnetic", "kind_of_order_is_decided_in_this_method": false}, "notes_on_the_results": {"notes": ["In the calculated order, spins are opposed in all of the Pu–Ti pairs at 3.68 Å and in half of the Pu–Pu pairs at 4.05 Å. The real crystal's pattern can be another.", "It isn't an altermagnet, since a translation takes one spin's atoms to the other's, which makes the two spins' bands the same at every k-point. None of the orders that were searched is one.", "The remaining notes are on the crystal's structure and ground state.", "The magnetic order is undecided, since the lowest states are too close to rank with confidence.", "The gap depends on the order: in r²SCAN+U and on the same k-points, another state, with a net moment of 12.0 μB per formula unit, has a gap that is 0.09 eV narrower."]}}